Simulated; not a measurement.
{"formula": "PdGeO4", "space_group": "C2/m", "property": "point defect", "of": {"defect": "Cr on Pd's site"}, "method": {"name": "r²SCAN+rVV10 supercell at one k-point, searched from several starting structures in PBEsol, corrected for its size, and set against HSE06's band edges", "program": "VASP 6.6.1, with our DFT code for the band edges and the permittivity, and pydefect 0.10.1 for the correction", "known_error": "Twenty-nine levels of Ti to Cu, nearly all in tetrahedral semiconductors, were 0.2 eV from measured ones on average, but both in gaps of over 3.5 eV were 0.8 too high; formation energies were 0.5 eV off for Schottky and Frenkel pairs, nearly all in halides, and a like calculation of neutral oxygen vacancies was 0.8 eV off."}, "notes": ["Charges from +2 to −2 were calculated, in a supercell of 72 atoms whose images lie 9.9 Å apart. There, at one mean-value k-point, away from Γ, VASP relaxed 32 defect structures with PBEsol, and then, with r²SCAN+rVV10, the best at each charge that the defect held. A relaxation stops, often at its first step in the second functional, once it is predicted to gain under 4 meV more in the first or 8 meV in the second, and that gain is counted. One that runs out of steps may have up to 50 meV left. The size correction (after Kumagai and Oba) uses a static permittivity of 3.7 to 14.9 by axis.", "The remaining notes are on the crystal's structure and ground state.", "In our tests on compounds of Rh, Ir, Pd, Pt or Au with oxygen or a halogen, the gap in r²SCAN+rVV10 was typically 30 to 50% narrower than HSE06's, which may itself be too wide."], "caution": "Some of these results are doubtful; see the notes after them.", "values": {"host_band_gap_eV": 3.11, "stable_charges": [2, 1, 0, -1], "transition_levels": [{"charges": "+2/+1", "above_valence_band_eV": 0.21, "below_conduction_band_eV": 2.9}, {"charges": "+1/0", "above_valence_band_eV": 0.79, "below_conduction_band_eV": 2.32}, {"charges": "0/-1", "above_valence_band_eV": 2.08, "below_conduction_band_eV": 1.03}], "formation_energy_with_fermi_level_at_valence_band_top_eV": {"+2": -0.01, "+1": 0.21, "0": 1.0, "-1": 3.08}, "formation_energy_with_fermi_level_in_mid_gap_eV": 1.0, "growth_for_these_energies": {"chemical_potentials_from_elements_at_0_K_eV": {"Cr": -6.2, "Pd": -0.98}, "in_equilibrium_with": ["the phases into which the crystal would decompose, in its place", "solid PdO₂ (structure by analogy)", "solid CrO₂ from the Materials Project", "solid Pd₂O₃ from OQMD"]}, "unpaired_electrons": {"+2": null, "+1": 1, "0": 2, "-1": 3}, "capture_of_a_carrier": {"charge_before": -1, "captures": "hole", "zero_phonon_line_eV": 2.08, "relaxation_energy_eV": 0.36, "mean_phonon_energy_meV": 71, "huang_rhys_factor": 5.1, "classical_barrier_to_nonradiative_capture_eV": 2.04, "emission_peak_if_radiative_eV": 1.72, "emission_width_at_300_K_eV": 0.4}}, "structure": {"cell": {"a": 8.943, "b": 2.937, "c": 5.132, "beta": 101}, "sites": [["Pd", "2a", 0, 0, 0], ["Ge", "2d", 0, 0.5, 0.5], ["O", "4i", 0.1097, 0, 0.3792], ["O", "4i", 0.3891, 0, 0.1441]], "relaxed_in": "r²SCAN+rVV10", "starting_structure": "a calculated one from the Alexandria database"}, "ground_state": {"method": "r²SCAN+rVV10", "program": "our DFT code", "energy_above_hull_meV_per_atom": 95, "magnetic_order": "none"}, "notes_on_the_results": {"notes": ["Aligned by the mean electrostatic potential, HSE06's valence-band top lies 0.95 eV below r²SCAN+rVV10's, and its conduction-band bottom 0.36 eV above r²SCAN+rVV10's, whose gap is 1.79 eV with the supercell's settings. Unless it is said below, a deep level stays put while those edges move, so its depth changes by that edge's shift.", "At a charge of +2, it has 6 O at 1.66 to 2.17 Å, where Pd had 6 O at 2.00 Å, and lies 0.5 Å off the site. At a charge of +1, with one unpaired electron and 74% of the atoms' spin on one Cr, it has 6 O at 1.70 to 2.19 Å, where Pd had 6 O at 2.00 Å, and lies 0.4 Å off the site. At a charge of 0, with two unpaired electrons and 89% of the atoms' spin on one Cr, it has 6 O at 1.92 to 1.96 Å, where Pd had 6 O at 2.00 Å. At a charge of −1, with three unpaired electrons and 90% of the atoms' spin on one Cr, it has 6 O at 1.96 to 2.00 Å, where Pd had 6 O at 2.00 Å.", "By these energies the crystal can't form from O₂ at 1000 K and 1 bar (−1.10 eV for O), so, of the growths that its competing phases allow, the one that needs the least of that gas is taken, whether or not it is the best. These energies put the crystal 95 meV per atom above its competing phases of other formulas, so it is taken as level with them, which narrows the chemical potentials' range or fixes them.", "At a charge of −1 the defect can capture a hole from the valence-band top, which frees 2.08 eV. The atoms then move, by 0.6 amu^½ Å in mass-weighted distance, and give 0.36 eV to phonons, so the emission peaks at 1.72 eV. Of that relaxation, 0.18 eV is the correction for the cell's size, mostly for the ions' polarisation beyond it. The motion and its forces are only those within the cell. By the forces that set off that motion, the phonons' mean energy is 71 meV, and so the Huang–Rhys factor is 5.1. That makes the band 0.38 eV wide at half its height in the cold, and 0.40 eV at 300 K. The two states' parabolas cross 2.0 eV up, which is the classical barrier to capture without light. Any error in HSE06's gap passes into these energies. Stiff modes rule the phonons' mean energy, so the Huang–Rhys factor is a lower bound. This isn't the light of a transition within Cr's own d or f shells, which wasn't calculated. In our tests in GaN, this method's emission peaks were 0.15 to 0.9 eV too low.", "At a charge of 0 at least one starting structure didn't settle, or rearranged the whole cell, and is left out. Where Cr has a partly filled d or f shell, its levels are less sure, since r²SCAN misplaces such a shell. At a charge of +2 a state with two unpaired electrons lay lowest in PBEsol, but had some of its charge in a band. So the one that was kept, with no unpaired electrons, may be an excited state, and that charge more stable than it seems. That near the valence-band top, and at so high a charge, (+2/+1) may not lie in the gap at all, given the error of the correction for the cell's size.", "These numbers aren't settled, and are only for information. With the Fermi level at the valence-band top, the formation energy came out at 9.30 eV at a charge of −2.", "With the Fermi level less than 0.03 eV below the conduction-band bottom its energy is below zero, so it would form until it had pushed the Fermi level back. No growth is in equilibrium with so unstable a crystal. Its own atoms' chemical potentials are on average 0.09 eV higher than those that are used, and one element's may be many times that, which would shift the formation energies, but not the levels.", "The level (+2/+1) lies inside r²SCAN's own valence band, and would leave the gap if it moved with that edge to HSE06's. The level (+1/0) lies inside r²SCAN's own valence band, and would leave the gap if it moved with that edge to HSE06's. Only the nearest neighbours are listed, so longer bonds may be left out. In such a compound of Pd, HSE06's gap may be too wide as well as too narrow, and the levels' depths err with it. The edges' error also passes into the formation energies of charged states, and of those with a shallow or localised carrier."]}, "run_times": {"this_property": ["Our DFT code, r²SCAN single point, 2 runs (6 atoms): 5 s (128 k-points) and 9 s (648 k-points) on 4 vCPUs (AMD EPYC).", "Our DFT code, r²SCAN single point with band energies, 3 runs (6 atoms, 128 k-points): from 6 s (bands at 45 k-points) to 8 s (bands at 235 k-points) on 4 vCPUs (AMD EPYC), summing to 20 s.", "Our DFT code, HSE06 single point with band energies (6 atoms, 128 k-points, bands at 4 k-points): 43 s on 16 vCPUs (AMD EPYC).", "Our DFT code, r²SCAN single point with band energies (6 atoms, 288 k-points, bands at 4 k-points): 7 s on 4 vCPUs (AMD EPYC).", "Our DFT code, r²SCAN DFPT Γ-point phonons, permittivity and Born charges with their ground state (6 atoms, 240 k-points, further k-points of its own for the field's response): 17 s on 16 vCPUs (AMD EPYC).", "pydefect, finite-size charge corrections, 29 runs: 2 to 3 s each on 4 vCPUs, summing to 65 s.", "Its runs, timed or not, include those on the perfect crystal, and any on an element, but not those behind its hull of competing phases."]}}